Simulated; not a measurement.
{"film": "amorphous In–Ga–Zn oxide (In:Ga:Zn = 3:2:1)", "defect": "one added H", "method": "Plane-wave PAW DFT in VASP 6.6.1, with the potentials In_d, Ga_d_GW, Zn, O and H, at 450 eV, in a periodic amorphous cell of about 72 metal atoms, made self-consistent at the one k-point (¼, ¼, ¼). Each run begins with a rough one in PBEsol, which in a charged cell gives a BRMIX warning, as it starts from neutral atoms. Every run is a single point at a structure that r²SCAN relaxed in our DFT code, in a cell that a learned potential had quenched. A defect's structure is a minimum from a search about one site. It needn't be the lowest there, nor its charge the stable one. The cell has one defect for about 100 O, and a uniform background cancels any charge. Its O are matched to the perfect film's by the least movement, which also names any vacant site, and a distance from the defect is from the nearest of that site and its H. r²SCAN and LAK are meta-GGAs, and HSE06 is a screened hybrid. A shift is a core electron's binding energy, as XPS sees it, less its element's mean in the perfect cell. An initial-state shift has no hole, and is that of the depth of r²SCAN's 1s level, for the metals too. A shift with the hole comes from the cost in total energy of taking an electron from one atom's O 1s, In 3d, Ga 2p or Zn 2p shell and out of the cell, while the valence electrons relax, without spin, and the atoms and the other core electrons are held. That cost less the 1s level's depth is set against its mean over eight O, or two atoms of that metal, drawn at random from the perfect cell, and the difference is added to the initial-state shift. A defect's cell is aligned with the perfect one on the levels of the half of the atoms that lie furthest from the defect. The atoms described are any hydroxyl's O, the nearest metal to any H on metal and, where electrons are trapped, the nearby metal or pair of metals whose spheres gain most s electrons in r²SCAN. Beside an H, those must also match the metals that hold the electrons in our DFT code. If that leaves no O or no metal, the most changed one is added, which is that within 4 Å whose 1s level the defect moves most, up or down. In, Ga and Zn count as bonded to O within 2.65, 2.35 and 2.5 Å, and to H within 2.45, 2.2 and 2.25, and H to O within 1.3.", "film's_making": "The film is modelled by 8 cubic, periodic and stoichiometric cells of 174 atoms, with no surface and no hydrogen of their own. A learned potential cooled each from a melt, at 10 K/ps from 1,900 to 700 K, at no pressure. r²SCAN relaxed the cells to zero pressure, though a cube keeps a shear stress of about 1 GPa, and aged them: it put a vacancy (neutral, and +2) or a proton at each O, or a hydride beside each metal atom, relaxed, undid that and relaxed again, and kept any form that was over 0.04 eV lower with no O–O or metal–metal bond. A wider search can still find lower ones. A sputtered or ALD film isn't made so, and its structure may differ.", "known_errors": "An initial-state shift can have the wrong sign beside a defect: in our first 450 or so defects, r²SCAN's hole added 0.4 to 1.0 eV at a hydroxyl, and took 0.3 to 1.0 eV from a metal with trapped electrons, 0.2 ± 0.1 from a hydride's metal and 0.1 ± 0.2 from an O beside a vacancy. Beside a charged defect that was alone, with no free carriers, the shifts would be roughly 0.2 eV higher for each positive charge and lower for each negative one, which can be 100% of them, and that isn't added. The few drawn atoms leave the zero of the shifts with a hole unsure by about 0.04 eV, or 8% of a shift of 0.5 eV. In five defects' cells, a cutoff of 600 eV or four k-points moved r²SCAN's shifts by at most 0.01 eV, or 2% of their mean size. Between gases, such shifts were within about 5% of those of PySCF with all electrons, though each metal had only two or three gases. No larger cell was tried, and no second code has repeated a film.", "lab_check": "Against hydroxyls' measured O 1s shifts in eight crystalline hydroxides and oxyhydroxides, r²SCAN's were 14% (0.16 eV) off on average, mostly too small, which passes our bar of 25%. LAK's and HSE06's were 12% off. In amorphous InGaZnO₄, ZnGa₂O₄ and ZnAl₂O₄, seven separations of O 1s from a metal's line, less the same in that metal's own oxide, were 92% (0.23 eV) off in r²SCAN, which misses that bar, though the sources themselves scatter by 0.1 to 0.3 eV. The shifts of metal–metal bonds in GaSe and InSe had the right sign and were 33% too small, but are too few for a test. No shift at a vacancy or a hydride was checked.", "series": "XPS shifts: added H atoms in amorphous In–Ga–Zn oxide (In:Ga:Zn = 3:2:1)", "cell": {"name": "cell 4, site 78", "atoms_with_no_defect": "In36 Ga24 Zn12 O102", "side_Å": 13.03, "film's_density_g/cm³": 6.15}, "charge": "−1", "hydrogen_is": "a hydroxyl", "atoms_within_4_Å_of_the_defect_or_described_below,_by_their_numbers_in_this_cell,_xyz_in_Å": "H 174: 0.00 0.00 0.00; O 126: 0.00 0.96 -0.13; Ga 51: 1.80 1.61 -0.30; O 78: 2.40 -0.27 0.36; O 98: 0.23 -2.13 -1.45; In 32: -1.56 2.04 1.01; Zn 64: -0.10 -0.81 -2.80; Zn 62: 1.68 -1.16 2.13; O 75: -1.86 -2.36 1.08; O 77: 0.06 -1.08 3.06; O 100: -3.05 0.57 1.21; O 85: -0.14 1.92 2.77; O 96: 1.73 -0.13 -3.07; Ga 41: -1.39 1.34 -3.08; O 89: 1.38 2.98 -1.57; In 27: 3.18 -0.78 -1.63; O 143: -2.89 0.71 -2.14; O 84: 2.73 2.14 1.22; O 150: -0.55 3.65 0.20; In 1: -1.22 -3.51 -0.59; O 149: 3.36 1.37 -1.54; Ga 44: 1.58 -3.39 -1.26", "about_this_form": ["In r²SCAN this form's highest filled level lies over the conduction edge or within 0.3 eV of it, so in a larger cell the band may take its electrons.", "Its H is bonded as at charge +1, and metals nearby trap the two further electrons. Except in Ga-rich films with no In, such forms nearly always lie over their site's form at +1 in HSE06, even with the Fermi level at the conduction edge.", "The film doesn't go back once this defect is undone, so its changes include a lasting rearrangement."], "atoms": [{"line": "O 1s of atom 126", "is": "a hydroxyl's O", "neighbours_(and_how_many_O_each_metal_has)": "Ga at 1.92 Å (5 O), In at 2.21 Å (6 O); H at 0.968 Å", "from_the_defect_Å": 0.97, "in_the_perfect_film": "Ga at 1.83 Å (5 O), Zn at 1.91 Å (4 O), In at 2.12 Å (6 O)", "moved_from_there_Å": 0.04, "initial-state_shift_in_r²SCAN_eV": 0.86, "of_which_the_change_from_the_perfect_film_eV": 1.22, "shift_with_the_hole_eV": {"r²SCAN": 1.62, "LAK": 1.75, "HSE06": 1.63}}, {"line": "Ga 2p of atom 41", "is": "a metal with a share of the trapped electrons", "neighbours": "O at 1.87, 1.90 and 2.02 Å; nearest metal Zn at 2.52 Å", "from_the_defect_Å": 3.63, "in_the_perfect_film": "O at 1.83, 1.84, 1.88 and 1.90 Å; nearest metal Zn at 2.83 Å", "moved_from_there_Å": 0.28, "s_electrons_gained_in_r²SCAN": 0.14, "initial-state_shift_in_r²SCAN_eV": -0.08, "of_which_the_change_from_the_perfect_film_eV": -0.11, "shift_with_the_hole_eV": {"r²SCAN": -0.86, "LAK": -0.91, "HSE06": -0.98}}, {"line": "Zn 2p of atom 64", "is": "a metal with a share of the trapped electrons", "neighbours": "O at 1.91, 1.97 and 2.06 Å; nearest metal Ga at 2.52 Å", "from_the_defect_Å": 2.91, "in_the_perfect_film": "O at 1.90, 1.91, 2.11 and 2.12 Å; nearest metal Ga at 2.83 Å", "moved_from_there_Å": 1.41, "s_electrons_gained_in_r²SCAN": 0.07, "initial-state_shift_in_r²SCAN_eV": 0.46, "of_which_the_change_from_the_perfect_film_eV": 0.25, "shift_with_the_hole_eV": {"r²SCAN": -0.31, "LAK": -0.44, "HSE06": -0.42}}], "other_atoms_within_4_Å": {"columns": "the atom (and its neighbours), its distance from the defect in Å, its initial-state shift in r²SCAN, and the change in that from the perfect film, in eV", "rows": ["Ga 51 (5 O) 2.44 0.49 0.38", "O 78 (InGa2Zn) 2.44 0.39 0.47", "O 98 (InGaZn) 2.59 -0.20 -0.03", "In 32 (6 O) 2.76 0.08 0.27", "Zn 62 (4 O) 2.95 0.20 0.25", "O 75 (In3) 3.19 -0.75 -0.03", "O 77 (In2Zn) 3.25 -0.10 0.10", "O 100 (In3Ga) 3.33 -0.06 0.07", "O 85 (In3Zn) 3.37 -0.08 0.11", "O 96 (In2GaZn, was InGaZn2) 3.52 -0.06 -0.29", "O 89 (In2Ga2) 3.64 0.30 0.18", "In 27 (6 O) 3.65 0.16 0.19", "O 143 (Ga2Zn, was Ga2Zn2) 3.66 -0.36 -0.92", "O 84 (InGa2Zn) 3.68 0.29 0.21", "O 150 (InGa2) 3.70 0.21 0.26", "In 1 (6 O, was 5 O) 3.76 -0.30 -0.07", "O 149 (In3Ga) 3.94 0.17 -0.37", "Ga 44 (4 O) 3.95 -0.14 -0.05"]}, "initial-state_shifts_in_r²SCAN_of_the_cell's_101_O_other_than_a_hydroxyl's": {"mean_change_from_the_perfect_film_of_the_12_within_4_Å_eV": -0.02, "greatest_eV": {"here": 0.73, "at_the_same_sites_in_the_perfect_film": 0.91}, "number_over_+0.8_eV": {"here": 0, "at_the_same_sites_in_the_perfect_film": 1}}, "rough_addition_to_the_shifts_beside_the_defect_if_it_were_alone,_with_no_background_or_free_carriers,_as_a_point_charge_in_the_film's_calculated_static_permittivity_eV": -0.19, "mean_seconds_for_one_hole_on_16_vCPUs,_with_the_last_two_starting_from_r²SCAN's_orbitals": {"the start in PBEsol": 233, "r²SCAN": 354, "LAK": 492, "HSE06": 2650}, "run_times": ["r²SCAN ground state, with core levels and field gradients, in VASP, 2 runs (174 to 175 atoms): 548 to 928 s each on 16 vCPUs (AMD EPYC).", "single points with a core hole in r²SCAN, then LAK, then HSE06, in VASP, 3 runs (175 atoms): 3,050 to 4,147 s each on 16 vCPUs (AMD EPYC, Intel Xeon).", "LAK ground state, with core levels and field gradients, in VASP (175 atoms): 596 s on 16 vCPUs (Intel Xeon).", "HSE06 ground state, with core levels and field gradients, in VASP (175 atoms): 2,705 s on 16 vCPUs (Intel Xeon)."]}